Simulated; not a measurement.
{"film": "amorphous In–Ga–Zn oxide (In:Ga:Zn = 5:1:6)", "defect": "an oxygen vacancy", "method": "Plane-wave PAW DFT in VASP 6.6.1, with the potentials In_d, Ga_d_GW, Zn, O and H, at 450 eV, in a periodic amorphous cell of about 72 metal atoms, made self-consistent at the one k-point (¼, ¼, ¼). Each run begins with a rough one in PBEsol, which in a charged cell gives a BRMIX warning, as it starts from neutral atoms. Every run is a single point at a structure that r²SCAN relaxed in our DFT code, in a cell that a learned potential had quenched. A defect's structure is a minimum from a search about one site. It needn't be the lowest there, nor its charge the stable one. The cell has one defect for about 100 O, and a uniform background cancels any charge. Its O are matched to the perfect film's by the least movement, which also names any vacant site, and a distance from the defect is from the nearest of that site and its H. r²SCAN and LAK are meta-GGAs, and HSE06 is a screened hybrid. A quadrupole coupling, as NMR sees it, is C_Q = eQV_zz/h, where V_zz is the largest principal value in size of the electric field gradient at the nucleus, with the atoms at rest and no spin. η is that tensor's asymmetry, from 0 to 1, and near 1 the sign of C_Q means little. Q is 2.85783 for ²H, −25.58 for ¹⁷O, 772 for ¹¹⁵In, 107 for ⁷¹Ga and 122 for ⁶⁷Zn, in mb (Pyykkö, Mol. Phys. 116, 1328, 2018), the last good to 8%. The cores are frozen, so their polarisation is left out. The atoms described are any H, any hydroxyl's O, the nearest metal to any H on metal and, where electrons are trapped, the nearby metal or pair of metals whose spheres gain most s electrons in r²SCAN. Beside an H, those must also match the metals that hold the electrons in our DFT code. If that leaves no O or no metal, the most changed one is added, which is that within 4 Å whose 1s level the defect moves most, up or down. In, Ga and Zn count as bonded to O within 2.65, 2.35 and 2.5 Å, and to H within 2.45, 2.2 and 2.25, and H to O within 1.3.", "film's_making": "The film is modelled by 7 cubic, periodic and stoichiometric cells of 162 atoms, with no surface and no hydrogen of their own. A learned potential cooled each from a melt, at 10 K/ps from 1,900 to 700 K, at no pressure. 1 more of this film's cells was dropped for beginning to crystallise. r²SCAN relaxed the cells to zero pressure, though a cube keeps a shear stress of about 1 GPa, and aged them: it put a vacancy (neutral, and +2) or a proton at each O, or a hydride beside each metal atom, relaxed, undid that and relaxed again, and kept any form that was over 0.04 eV lower with no O–O or metal–metal bond. A wider search can still find lower ones. A sputtered or ALD film isn't made so, and its structure may differ.", "known_errors": "Against PySCF's r²SCAN with all electrons in 11 small molecules, the gradients at In, Ga and Zn were on average 10 to 12% too small with the usual potentials, and 2 to 4% with semicore ones, which free the next s and p shells. With either they were about 4% too small at O, and 3% too large at H. In four cells of amorphous InGaZnO₄, semicore potentials raised In's by 10%, Ga's by 9% and Zn's by 4%. No value here is corrected for that. In five defects' cells with the usual potentials, a cutoff of 600 eV or four k-points moved an element's in r²SCAN by under 1% on average. No larger cell was tried, and no second code has repeated a film.", "lab_check": "Against seven measured couplings of Zn, Ga and O in crystalline oxides and hydroxides, r²SCAN's median miss was 20%, which misses our bar of 15%, LAK's 20% and HSE06's 18%. r²SCAN's were 20 to 26% too small at three Ga, 43% at the one Zn, and up to 17% too large at three O. With semicore potentials, which we tried afterwards, its median miss was 18%. We found none at In or H, or in a film.", "series": "Quadrupole couplings: oxygen vacancies in amorphous In–Ga–Zn oxide (In:Ga:Zn = 5:1:6)", "cell": {"name": "cell 3, site 97", "atoms_with_no_defect": "In30 Ga6 Zn36 O90", "side_Å": 12.78, "film's_density_g/cm³": 6.14}, "charge": "0", "metals_about_the_vacant_site_in_the_perfect_film": "In4", "atoms_within_4_Å_of_the_defect_or_described_below,_by_their_numbers_in_this_cell,_xyz_in_Å": "the vacant site: 0.00 0.00 0.00; In 15: 1.29 0.21 0.72; In 11: -0.31 -1.98 -0.72; In 17: -0.63 1.02 -1.83; O 123: -2.14 -0.35 -0.85; In 25: -2.26 -0.21 1.26; O 107: -1.13 -1.96 1.31; O 97: 0.21 -0.86 -2.63; O 80: 0.28 2.64 -1.00; O 152: -1.83 1.78 1.73; O 151: 2.84 1.35 -0.21; O 88: 2.18 -1.10 2.19; O 91: 1.78 1.61 2.32; O 103: -0.06 0.01 3.54; O 142: 3.28 -1.37 -0.50; Zn 70: -0.27 1.98 3.07; In 1: 0.58 -2.06 3.15; O 111: 1.26 -3.57 -0.61; Zn 49: -1.96 3.28 0.53; Zn 55: 2.15 3.13 -0.83", "about_this_form": ["In r²SCAN this form's highest filled level lies 0.3 to 0.7 eV under the conduction edge. ", "In 17 gains under 0.2 e of Bader charge in our DFT code's r²SCAN, or a tenth of the two trapped electrons, so it isn't counted as sharing them."], "nuclei": [{"nucleus": "¹⁷O of atom 123", "is": "the most changed O within 4 Å", "neighbours_(and_how_many_O_each_metal_has)": "In at 2.12 Å (4 O), In at 2.19 Å (5 O), In at 2.26 Å (4 O), In at 2.46 Å (5 O)", "from_the_defect_Å": 2.33, "in_the_perfect_film": "In at 2.09 Å (5 O), In at 2.19 Å (6 O), In at 2.37 Å (6 O), In at 2.45 Å (6 O)", "moved_from_there_Å": 0.21, "in_the_perfect_film_in_r²SCAN": {"C_Q_MHz": -2.49, "η": 0.86}, "C_Q_MHz": {"r²SCAN": 3.16, "LAK": 2.98, "HSE06": 3.33}, "η": {"r²SCAN": 0.21, "LAK": 0.24, "HSE06": 0.22}}, {"nucleus": "¹¹⁵In of atom 15", "is": "a metal with a share of the trapped electrons", "neighbours": "O at 2.14, 2.17 and 2.18 Å; nearest metal In at 3.07 Å", "from_the_defect_Å": 1.49, "in_the_perfect_film": "O at 1.99, 2.06, 2.07 and 2.09 Å; nearest metal In at 3.11 Å", "moved_from_there_Å": 0.5, "s_electrons_gained_in_r²SCAN": 0.14, "in_the_perfect_film_in_r²SCAN": {"C_Q_MHz": 327, "η": 0.56}, "C_Q_MHz": {"r²SCAN": -328, "LAK": -346, "HSE06": -348}, "η": {"r²SCAN": 0.92, "LAK": 0.85, "HSE06": 0.89}}, {"nucleus": "¹¹⁵In of atom 17", "is": "a metal that gains s electrons but holds little of the trapped ones", "neighbours": "O at 2.03, 2.04, 2.21 and 2.26 Å; nearest metal Zn at 3.10 Å", "from_the_defect_Å": 2.18, "in_the_perfect_film": "O at 2.09, 2.09, 2.20, 2.34, 2.37 and 2.44 Å; nearest metal Zn at 3.20 Å", "moved_from_there_Å": 0.15, "s_electrons_gained_in_r²SCAN": 0.05, "in_the_perfect_film_in_r²SCAN": {"C_Q_MHz": 267, "η": 0.96}, "C_Q_MHz": {"r²SCAN": -317, "LAK": -313, "HSE06": 337}, "η": {"r²SCAN": 0.99, "LAK": 1.0, "HSE06": 1.0}}], "other_atoms_within_4_Å": {"columns": "the atom (and its neighbours), its distance from the defect in Å, C_Q in MHz in the perfect film in r²SCAN, the same here in r²SCAN, LAK and HSE06, and η here in r²SCAN", "rows": ["In 11 (5 O, was 6 O) 2.13 229 -183 -188 -195 0.70", "In 25 (4 O, was 6 O) 2.60 -315 393 386 413 0.48", "O 107 (In4) 2.62 2.24 2.93 2.65 3.13 0.78", "O 97 (In2Zn2) 2.78 2.50 2.12 1.97 2.24 0.56", "O 80 (InZn2) 2.84 -5.09 -5.74 -5.38 -6.01 0.42", "O 152 (InZn3) 3.08 -2.23 -2.21 -2.08 -2.36 0.07", "O 151 (In2GaZn) 3.15 2.54 2.02 -1.94 2.10 0.99", "O 88 (In4) 3.28 -1.69 1.66 1.53 1.72 0.75", "O 91 (In3Zn, was In3) 3.34 2.84 -2.80 -2.72 2.89 0.99", "O 103 (In3Zn, was In4Zn) 3.54 1.16 1.76 1.58 1.92 0.13", "O 142 (In2Ga) 3.59 2.79 3.37 3.17 3.57 0.33", "Zn 70 (5 O, was 4 O) 3.67 -19.6 -22.6 -23.1 -23.3 0.72", "In 1 (6 O) 3.81 249 282 280 295 0.62", "O 111 (In3Zn) 3.83 0.66 -0.86 -0.81 -0.89 0.33", "Zn 49 (4 O) 3.85 17.1 18.7 19.3 19.2 0.59", "Zn 55 (4 O) 3.89 14.6 13.0 13.3 13.4 0.76"]}, "run_times": ["r²SCAN ground state, with core levels and field gradients, in VASP, 2 runs (161 to 162 atoms): 572 to 588 s each on 16 vCPUs (AMD EPYC, Intel Xeon).", "LAK ground state, with core levels and field gradients, in VASP (161 atoms): 703 s on 16 vCPUs (AMD EPYC).", "HSE06 ground state, with core levels and field gradients, in VASP (161 atoms): 2,916 s on 16 vCPUs (AMD EPYC)."]}